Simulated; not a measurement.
{"formula": "BaPuBr6", "space_group": "R-3", "property": "orbital make-up of the electronic states", "method": {"name": "r²SCAN+U (U = 1 eV on Pu), with Löwdin's projections of the states", "program": "dft", "known_error": "We haven't tested it with a U on an f shell, and without a U another choice of orbitals often changes a share by 10 to 60% of itself, and typically moves a centre by 0.1 eV, or by 0.3 for an early metal's d and 0.7 for a metal's p."}, "notes": ["The DFT code projects the states on free atoms' orbitals, made orthogonal by Löwdin's method, and our own script averages over energy, so counts and shares are approximate.", "A shell's centre is the mean energy of the middle 80% of its filled states, over all its element's atoms, and its marks are the means around their 10% and 90% points. Its count includes its share of the bonds, so a formally empty shell has one too.", "Energies are from the valence-band top, and states are counted down to −12 eV, or −17 for Ba 5p, Pu 6d and Br 4p. A shell may have gaps between its marks, so its centre is a mean and needn't be a level. Weight in a distant band can pull a mark far out, and the centre too.", "The U lowers the filled states of the shell that it acts on and raises the empty ones, so these figures depend on its size.", "In reality the 5f states of Pu are much changed by spin–orbit coupling and by correlation, which are left out, so their figures are only a rough guide.", "The shares of the highest filled and the lowest empty state are means over any states that are degenerate with them. Those within 0.3 eV can differ, since a flatter band nearby can outweigh that state.", "The rest of the states lies in shells that aren't named, such as most elements' outer s, or in no orbital, as between the atoms. Most metals' empty p shells aren't projected on, so their neighbours' counts and shares take in part of that weight.", "The empty d shell of Ba is projected on for the shares, and not for the counts.", "The d shells of Ba and Pu are wide enough to take in part of the neighbours' states, so their weight in the filled states can be too high.", "These states are calculated without spin–orbit coupling, which would split Ba 5p and Br 4p.", "The remaining notes are on the crystal's structure and ground state.", "r²SCAN+U can choose the wrong magnetic order, or give one to a crystal that really has none."], "caution": "The crystal's structure or ground state is in some doubt; see the notes after the results.", "values": {"filled_shells": {"Ba 5p": {"electrons_per_atom": 6.0, "centre_eV": -11.48, "lower_mark_eV": -12.1, "upper_mark_eV": -11.4}, "Pu 6d": {"electrons_per_atom": 2.3, "centre_eV": null, "lower_mark_eV": null, "upper_mark_eV": -1.3}, "Pu 5f": {"electrons_per_atom": 4.9, "centre_eV": -1.71, "lower_mark_eV": -2.3, "upper_mark_eV": -0.4}, "Br 4p": {"electrons_per_atom": 5.4, "centre_eV": -1.13, "lower_mark_eV": -2.3, "upper_mark_eV": -0.3}}, "shares_within_0.3_eV_of_the_valence_band_top_percent": {"Br 4p": 92, "Pu 5f": 5, "Ba 5d": 1, "the rest": 1}, "shares_within_0.3_eV_of_the_conduction_band_bottom_percent": {"Pu 5f": 81, "Br 4p": 17, "Ba 5d": 1, "the rest": 1}, "shares_of_the_highest_filled_state_percent": {"Br 4p": 73, "Pu 5f": 26, "the rest": 1}, "shares_of_the_lowest_empty_state_percent": {"Pu 5f": 94, "Br 4p": 5, "Ba 5d": 1, "the rest": 1}, "other_spins_edge_below_the_valence_band_top_eV": 0.13, "other_spins_edge_above_the_conduction_band_bottom_eV": 1.21, "top_and_bottom_have_opposite_spins": false}, "structure": {"cell": {"a": 7.18, "c": 20.793}, "sites": [["Ba", "3a", 0, 0, 0], ["Pu", "3b", 0, 0, 0.5], ["Br", "18f", 0.0049, 0.3768, 0.088]], "relaxed_in": "r²SCAN+U (U = 1 eV on Pu)", "starting_structure": "a calculated one from the Alexandria database"}, "ground_state": {"method": "r²SCAN+U", "program": "dft", "energy_above_hull_meV_per_atom": 35, "magnetic_order": "ferromagnetic", "kind_of_order_is_decided_in_this_method": false}, "notes_on_the_results": {"notes": ["Part of Pu 6d lies far down, among the s bands, which pull its lower mark down to −13.5 eV, and can pull its centre too, which comes out at −3.96 eV, so neither is given as a value.", "The highest energy at which Ba 5p holds most of the states is −11.41 eV, and the next band begins 8.65 eV above that.", "The remaining notes are on the crystal's structure and ground state.", "The ground state's moments on plutonium are the spins alone, without the orbital moments that spin–orbit coupling brings. The real moments on plutonium, and their order, may be quite different, or they may vanish.", "The magnetic order is undecided, since the lowest states are too close to rank with confidence. The spins lie 7.2 Å or more apart and hardly couple, so they would be paramagnetic at all but the lowest temperatures.", "The gap depends on the order: in r²SCAN+U and on the same k-points, another state, with opposed spins and no net moment, has a gap that is 0.08 eV wider.", "The electrons with a U may settle in several states, and this is the lowest that a search found in this cell."]}, "run_times": {"this_property": ["r²SCAN+U single point with density of states, 2 runs (8 atoms, 5×5×5 k-mesh, 10×10×10 k-mesh for the density of states, spin-polarised): 29 to 39 s each on 16 vCPUs.", "Of these, the runs added for the analysis of the shells (methods run: r²SCAN+U) used 10 vCPU-minutes.", "Of these, the runs added for the analysis of the band edges (methods run: r²SCAN+U) used 7.7 vCPU-minutes.", "A calculation may also rest on runs that weren't added for it."]}}